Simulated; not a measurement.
{"formula": "PuBi2", "space_group": "Cmcm", "property": "magnetic ground state among collinear orders", "method": {"name": "r²SCAN+rVV10", "program": "dft", "known_error": "On compounds of Ce, Yb and the actinides in our tests, it told rightly whether a magnet has a net moment or is an antiferromagnet in 29 of 41, and gave moments to 30 of 43 that have no magnetic order."}, "notes": ["The moments are spins alone, and a site's is that within a sphere whose radius is about 0.4 of its atom's shortest bond.", "The values with spin–orbit coupling rest on a further run, with no atom moved and the spins started along c. All the others leave it out. A small change in an actinide's spin doesn't show that the coupling matters little.", "A partly filled 5f shell has several states in r²SCAN, and a calculation can end in one that is up to 0.1 eV per atom above the lowest, with another gap and another ranking of the magnetic orders. In our tests, r²SCAN's volumes for metals with moments on plutonium ran from 6% too small to 10% too large.", "The moments on plutonium are the spins alone, without the orbital moment, which opposes the spin and is usually as large or larger. The real moments on plutonium, and their order, may be quite different, and in many such metals they vanish. With five 5f electrons plutonium's real moment is about 1 μB at most, and with six it is zero, so a larger spin here doesn't mean a larger real moment.", "The fillings of the 5f orbitals in these states weren't compared, so some of the difference between them may not be a coupling of the spins.", "DFT can miss strong correlation in the 5f bands of plutonium, so the real states at the Fermi level may be quite different.", "r²SCAN+rVV10 can give a metal moments that are too large, or that the real one lacks, and can choose the wrong order."], "caution": "Some of these results are doubtful; see the notes after them.", "structure": {"cell": {"a": 4.534, "b": 17.06, "c": 4.585}, "sites": [["Pu", "4c", 0, 0.099, 0.25], ["Bi", "4c", 0, 0.4305, 0.25], ["Bi", "4c", 0, 0.7495, 0.25]], "relaxed_in": "r²SCAN+rVV10", "starting_structure": "a calculated one, made by putting other elements into a structure from the Materials Project or the Crystallography Open Database and relaxing it with the learned potential PET-OMat"}, "values": {"magnetic_order": "antiferromagnetic", "kind_of_order_is_decided_in_this_method": true, "net_moment_μB_per_formula_unit": 0.0, "site_moments_μB": {"Pu": [5.26, -5.26]}, "with_spin_orbit": {"sizes_of_spin_moments_μB": {"Pu": 5.05}}, "without_it_on_the_same_k_points": {"sizes_of_spin_moments_μB": {"Pu": 5.26}}, "list_of_orders": [{"order": "the ground state's order (spins opposed in none of the Pu–Pu pairs at 4.03 Å, half at 4.60 Å and half at 6.01 Å)", "energy_meV_per_magnetic_atom": -38}, {"order": "spins opposed in all of the Pu–Pu pairs at 4.03 Å, none at 4.60 Å and all at 6.01 Å", "energy_meV_per_magnetic_atom": -27}, {"order": "spins opposed in none of the Pu–Pu pairs at 4.03 Å, none at 4.60 Å and all at 6.01 Å", "energy_meV_per_magnetic_atom": -9.7}, {"order": "parallel spins", "energy_meV_per_magnetic_atom": 0}]}, "ground_state": {"method": "r²SCAN+rVV10", "program": "dft", "energy_above_hull_meV_per_atom": 0}, "notes_on_the_results": {"notes": ["By their coarse meshes of k-points, the list's energies can be several meV off.", "Spins are parallel out to 4.08 Å, and opposed in all of the Pu–Pu pairs at 4.53 Å and in none at 4.58 Å.", "This is the lowest state found from eight collinear starts. The list's distances and energies, per Pu, are from rougher runs with fewer k-points, on the structure relaxed from parallel spins. With the two compared states relaxed and with the full k-points, this state lies 51 meV per Pu below parallel spins. The list leaves out further states, from +0.6 up.", "In its magnetic order, a distortion shifts atoms by up to 0.01 Å, which is averaged out in the structure that is given.", "Spin–orbit coupling takes the ground state's density of states at the Fermi level from 0.88 to 1.13 per eV per atom. So large a change may come from a sharp peak, and is then unreliable."]}}